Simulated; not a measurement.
{"formula": "Be2Sn2As3P", "space_group": "C2", "property": "shifts of the vibrations at Γ with pressure", "method": {"name": "harmonic modes at Γ, from force constants by perturbation theory in r²SCAN, in cells with 2% less and more volume, with the shape and atoms relaxed", "program": "The DFT code, with our own scripts for the modes and their slopes", "known_error": "In our tests on 14 insulators without moments, half of 62 measured slopes, all under 10 cm⁻¹ per GPa, were met within 0.4, and nine in ten within 1.1."}, "notes": ["A Grüneisen parameter is −d ln ν/d ln V, and a slope is that times the frequency over the bulk modulus, both at zero pressure and 0 K.", "In our tests, two codes' Grüneisen parameters differed by up to 0.15 for lines above 170 cm⁻¹, and mostly by up to 0.4 for those from 90 to 150, and none under 90 was compared. For a line near 90 cm⁻¹ that pressure softens fast, they were −5.9 and −4.4.", "Polar modes are taken at their transverse frequencies.", "The cell's angles change too, so the axes' changes needn't add up to the volume's.", "The values leave out spin–orbit coupling."], "values": {"highest_mode_slope_cm-1_per_GPa": 13.8, "highest_mode_gruneisen_parameter": 1.8, "least_gruneisen_parameter_of_modes_from_50_cm-1": -0.6, "modes": [{"frequency_cm-1": 88, "symmetry": "A", "allowed_in": "Raman and infrared", "gruneisen_parameter": -0.6, "slope_cm-1_per_GPa": -0.8, "kinetic_energy_and_motion": "Sn 61%, As 35%"}, {"frequency_cm-1": 89, "symmetry": "B", "allowed_in": "Raman and infrared", "gruneisen_parameter": -0.6, "slope_cm-1_per_GPa": -0.8, "kinetic_energy_and_motion": "Sn 63%, As 31%"}, {"frequency_cm-1": 119, "symmetry": "A", "allowed_in": "Raman and infrared", "gruneisen_parameter": 0.1, "slope_cm-1_per_GPa": 0.2, "kinetic_energy_and_motion": "Sn 69%, As 26%"}, {"frequency_cm-1": 128, "symmetry": "B", "allowed_in": "Raman and infrared", "gruneisen_parameter": 0.1, "slope_cm-1_per_GPa": 0.2, "kinetic_energy_and_motion": "As 60%, Sn 31%"}, {"frequency_cm-1": 142, "symmetry": "A", "allowed_in": "Raman and infrared", "gruneisen_parameter": 0.1, "slope_cm-1_per_GPa": 0.3, "kinetic_energy_and_motion": "As 80%"}, {"frequency_cm-1": 158, "symmetry": "B", "allowed_in": "Raman and infrared", "gruneisen_parameter": 0.3, "slope_cm-1_per_GPa": 0.7, "kinetic_energy_and_motion": "As 66%"}, {"frequency_cm-1": 200, "symmetry": "A", "allowed_in": "Raman and infrared", "gruneisen_parameter": 1.11, "slope_cm-1_per_GPa": 3.1, "kinetic_energy_and_motion": "As 83%"}, {"frequency_cm-1": 206, "symmetry": "B", "allowed_in": "Raman and infrared", "gruneisen_parameter": 1.02, "slope_cm-1_per_GPa": 3.0, "kinetic_energy_and_motion": "As 83%"}, {"frequency_cm-1": 228, "symmetry": "B", "allowed_in": "Raman and infrared", "gruneisen_parameter": 1.05, "slope_cm-1_per_GPa": 3.4, "kinetic_energy_and_motion": "As 53%, Sn 45%"}, {"frequency_cm-1": 229, "symmetry": "A", "allowed_in": "Raman and infrared", "gruneisen_parameter": 1.07, "slope_cm-1_per_GPa": 3.5, "kinetic_energy_and_motion": "As 60%, Sn 39%"}, {"frequency_cm-1": 230, "symmetry": "B", "allowed_in": "Raman and infrared", "gruneisen_parameter": 1.07, "slope_cm-1_per_GPa": 3.5, "kinetic_energy_and_motion": "As 63%, Sn 33%"}, {"frequency_cm-1": 233, "symmetry": "A", "allowed_in": "Raman and infrared", "gruneisen_parameter": 1.14, "slope_cm-1_per_GPa": 3.8, "kinetic_energy_and_motion": "As 60%, Sn 40%"}, {"frequency_cm-1": 254, "symmetry": "B", "allowed_in": "Raman and infrared", "gruneisen_parameter": 0.94, "slope_cm-1_per_GPa": 3.4, "kinetic_energy_and_motion": "P 50%, As 40%"}, {"frequency_cm-1": 304, "symmetry": "A", "allowed_in": "Raman and infrared", "gruneisen_parameter": 1.02, "slope_cm-1_per_GPa": 4.4, "kinetic_energy_and_motion": "P 75%, Sn 16%"}, {"frequency_cm-1": 326, "symmetry": "B", "allowed_in": "Raman and infrared", "gruneisen_parameter": 1.1, "slope_cm-1_per_GPa": 5.1, "kinetic_energy_and_motion": "P 86%"}, {"frequency_cm-1": 450, "symmetry": "B", "allowed_in": "Raman and infrared", "gruneisen_parameter": 1.73, "slope_cm-1_per_GPa": 11.1, "kinetic_energy_and_motion": "Be 96%; stretches Be–As"}, {"frequency_cm-1": 453, "symmetry": "A", "allowed_in": "Raman and infrared", "gruneisen_parameter": 1.86, "slope_cm-1_per_GPa": 11.9, "kinetic_energy_and_motion": "Be 94%; stretches Be–As"}, {"frequency_cm-1": 491, "symmetry": "A", "allowed_in": "Raman and infrared", "gruneisen_parameter": 1.53, "slope_cm-1_per_GPa": 10.7, "kinetic_energy_and_motion": "Be 91%; stretches Be–As"}, {"frequency_cm-1": 492, "symmetry": "B", "allowed_in": "Raman and infrared", "gruneisen_parameter": 1.62, "slope_cm-1_per_GPa": 11.3, "kinetic_energy_and_motion": "Be 89%; stretches Be–As"}, {"frequency_cm-1": 533, "symmetry": "A", "allowed_in": "Raman and infrared", "gruneisen_parameter": 1.68, "slope_cm-1_per_GPa": 12.7, "kinetic_energy_and_motion": "Be 94%; stretches Be–As and Be–P"}, {"frequency_cm-1": 542, "symmetry": "B", "allowed_in": "Raman and infrared", "gruneisen_parameter": 1.8, "slope_cm-1_per_GPa": 13.8, "kinetic_energy_and_motion": "Be 81%, P 16%; stretches Be–P and Be–As"}], "bulk_modulus_GPa": 71, "percent_change_of_axes_for_1_percent_of_volume": {"a": 0.34, "b": 0.32, "c": 0.33}}, "structure": {"cell": {"a": 12.473, "b": 5.562, "c": 5.561, "beta": 116.28}, "sites": [["Be", "4c", 0.1214, 0, 0.3804], ["Sn", "4c", 0.1241, 0.4876, 0.87], ["As", "2a", 0, 0.7955, 0], ["As", "4c", 0.2499, 0.7439, 0.6952], ["P", "2b", 0, 0.1954, 0.5]], "relaxed_in": "r²SCAN", "starting_structure": "a calculated one from the Open Quantum Materials Database"}, "ground_state": {"method": "r²SCAN", "program": "dft", "energy_above_hull_meV_per_atom": 3, "magnetic_order": "none"}, "notes_on_the_results": {"notes": ["A separate calculation of its harmonic spectrum, by frozen waves, found no imaginary mode at its own wavevectors.", "The remaining notes are on the crystal's structure and ground state.", "At its size, the gap in r²SCAN is typically 20 to 40% too narrow, by our tests, and can be under half the real one."]}, "run_times": {"this_property": ["r²SCAN relaxation in a fixed cell, 7 runs (8 atoms, 245 k-points): from 9 s (1 step) to 38 s (5 steps) on 16 vCPUs, summing to 2.3 min.", "r²SCAN DFPT Γ-point phonons with their ground state, 3 runs (8 atoms, 128 k-points): 21 to 26 s each on 16 vCPUs (AMD EPYC), summing to 70 s.", "Together these used 55 vCPU-minutes."]}}